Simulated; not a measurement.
{"formula": "C6H8NNaO5", "space_group": "Ima2", "property": "Raman spectrum", "method": {"name": "harmonic modes at Γ, from force constants by displacements in r²SCAN+rVV10, and Born charges and Raman tensors by perturbation theory in r²SCAN, with Placzek's formula for a powder's areas at 532 nm and 300 K, off resonance", "program": "The DFT code, with our own scripts for the modes, their symmetries and their areas", "known_error": "In our tests on 40 insulators, half of 110 measured Raman lines were met within 1.4%, and nine in ten within 7%."}, "notes": ["Strongest means of largest area. Widths aren't calculated, and a narrow line may stand taller.", "A mode whose frequency is imaginary or zero has no Raman strength.", "Only a few kinds of bond are examined in naming a mode's motion, so it may also stretch others.", "A negative frequency is an imaginary one.", "Wavevectors q are in the reciprocal axes of the conventional cell. After ≡ comes the shortest equivalent one.", "The remaining notes are on the crystal's structure and ground state.", "The gap in r²SCAN+rVV10 is typically 20 to 30% too narrow, by our tests."], "caution": "Some of these results are doubtful; see the notes after them.", "structure": {"cell": {"a": 6.689, "b": 19.485, "c": 6.42}, "sites": [["Na", "4b", 0.25, 0.2315, 0.0013], ["C", "4b", 0.25, 0.0059, 0.4549], ["C", "4b", 0.25, 0.0282, 0.6621], ["C", "4b", 0.25, 0.5188, 0.3272], ["C", "4b", 0.25, 0.5632, 0.9137], ["C", "4b", 0.25, 0.5879, 0.2858], ["C", "4b", 0.25, 0.6123, 0.0773], ["O", "4b", 0.25, 0.1179, 0.8919], ["O", "4b", 0.25, 0.1412, 0.5608], ["O", "4b", 0.25, 0.6777, 0.0378], ["O", "8c", 0.0035, 0.2362, 0.2553], ["N", "4b", 0.25, 0.0994, 0.7068], ["H", "4b", 0.25, 0.0438, 0.3315], ["H", "4b", 0.25, 0.4995, 0.4851], ["H", "4b", 0.25, 0.5821, 0.7548], ["H", "4b", 0.25, 0.6254, 0.4107], ["H", "8c", 0.0831, 0.708, 0.8434], ["H", "8c", 0.0866, 0.7303, 0.1911]], "relaxed_in": "r²SCAN+rVV10", "starting_structure": "a measured one from the Crystallography Open Database"}, "values": {"lines_allowed_by_symmetry": 123, "strongest_line_cm-1": null, "strongest_line_percent_of_area": null, "strongest_line_efficiency_1e-9_per_cm_per_sr": null, "total_efficiency_1e-9_per_cm_per_sr": null, "lines": [{"frequency_cm-1": -50, "symmetry": "B1", "area_percent_of_strongest": null, "kinetic_energy_and_motion": "C 70%, H 21%; turns C₆H₄O₃N groups"}, {"frequency_cm-1": 46, "symmetry": "B2", "area_percent_of_strongest": null, "kinetic_energy_and_motion": "O 46%, C 35%, N 16%; shifts C₆H₄O₃N groups"}, {"frequency_cm-1": 61, "symmetry": "A1", "area_percent_of_strongest": null, "kinetic_energy_and_motion": "O 56%, Na 18%"}, {"frequency_cm-1": 65, "symmetry": "B1", "area_percent_of_strongest": null, "kinetic_energy_and_motion": "O 42%, C 27%, Na 20%"}, {"frequency_cm-1": 73, "symmetry": "A2", "area_percent_of_strongest": null, "kinetic_energy_and_motion": "O 74%, N 17%"}, {"frequency_cm-1": 84, "symmetry": "A2", "area_percent_of_strongest": null, "kinetic_energy_and_motion": "C 48%, O 38%; turns C₆H₄O₃N groups"}, {"frequency_cm-1": 88, "symmetry": "A1", "area_percent_of_strongest": null, "kinetic_energy_and_motion": "O 51%, C 23%, Na 20%"}, {"frequency_cm-1": 95, "symmetry": "A1", "area_percent_of_strongest": null, "kinetic_energy_and_motion": "O 45%, C 42%"}, {"frequency_cm-1": 103, "symmetry": "B1", "area_percent_of_strongest": null, "kinetic_energy_and_motion": "O 62%, C 29%"}, {"frequency_cm-1": 105, "symmetry": "A2", "area_percent_of_strongest": null, "kinetic_energy_and_motion": "O 61%, C 27%; bends C₆H₄O₃N groups"}, {"frequency_cm-1": 107, "symmetry": "B1", "area_percent_of_strongest": null, "kinetic_energy_and_motion": "O 89%; bends C₆H₄O₃N groups"}, {"frequency_cm-1": 110, "symmetry": "B2", "area_percent_of_strongest": null, "kinetic_energy_and_motion": "O 51%, C 38%; turns C₆H₄O₃N groups"}, {"frequency_cm-1": 111, "symmetry": "A2", "area_percent_of_strongest": null, "kinetic_energy_and_motion": "O 50%, C 45%"}, {"frequency_cm-1": 129, "symmetry": "A2", "area_percent_of_strongest": null, "kinetic_energy_and_motion": "O 61%, Na 26%"}, {"frequency_cm-1": 134, "symmetry": "B1", "area_percent_of_strongest": null, "kinetic_energy_and_motion": "O 89%; shifts H₂O groups"}, {"frequency_cm-1": 160, "symmetry": "B2", "area_percent_of_strongest": null, "kinetic_energy_and_motion": "O 52%, Na 26%, C 17%"}, {"frequency_cm-1": 160, "symmetry": "A2", "area_percent_of_strongest": null, "kinetic_energy_and_motion": "C 50%, O 34%; bends C₆H₄O₃N groups"}, {"frequency_cm-1": 165, "symmetry": "A1", "area_percent_of_strongest": null, "kinetic_energy_and_motion": "Na 46%, O 42%"}, {"frequency_cm-1": 184, "symmetry": "B2", "area_percent_of_strongest": null, "kinetic_energy_and_motion": "O 46%, Na 41%"}, {"frequency_cm-1": 190, "symmetry": "A1", "area_percent_of_strongest": null, "kinetic_energy_and_motion": "Na 48%, O 32%, C 15%"}, {"frequency_cm-1": 196, "symmetry": "B1", "area_percent_of_strongest": null, "kinetic_energy_and_motion": "O 63%, C 18%"}, {"frequency_cm-1": 197, "symmetry": "B2", "area_percent_of_strongest": null, "kinetic_energy_and_motion": "Na 62%, O 32%"}, {"frequency_cm-1": 200, "symmetry": "B1", "area_percent_of_strongest": null, "kinetic_energy_and_motion": "O 72%, Na 15%; shifts H₂O groups"}, {"frequency_cm-1": 212, "symmetry": "A2", "area_percent_of_strongest": null, "kinetic_energy_and_motion": "O 47%, Na 37%"}, {"frequency_cm-1": 222, "symmetry": "A2", "area_percent_of_strongest": null, "kinetic_energy_and_motion": "O 88%; shifts H₂O groups"}, {"frequency_cm-1": 240, "symmetry": "A1", "area_percent_of_strongest": null, "kinetic_energy_and_motion": "O 48%, Na 42%"}, {"frequency_cm-1": 264, "symmetry": "B2", "area_percent_of_strongest": null, "kinetic_energy_and_motion": "O 74%; shifts H₂O groups"}, {"frequency_cm-1": 275, "symmetry": "B2", "area_percent_of_strongest": null, "kinetic_energy_and_motion": "O 61%, C 25%; bends C₆H₄O₃N groups"}, {"frequency_cm-1": 276, "symmetry": "A1", "area_percent_of_strongest": null, "kinetic_energy_and_motion": "O 75%, C 16%"}, {"frequency_cm-1": 284, "symmetry": "A2", "area_percent_of_strongest": null, "kinetic_energy_and_motion": "O 50%, C 24%, Na 19%"}, {"frequency_cm-1": 292, "symmetry": "B1", "area_percent_of_strongest": null, "kinetic_energy_and_motion": "C 48%, O 24%, Na 19%; bends C₆H₄O₃N groups"}, {"frequency_cm-1": 295, "symmetry": "A1", "area_percent_of_strongest": null, "kinetic_energy_and_motion": "O 69%"}, {"frequency_cm-1": 310, "symmetry": "A2", "area_percent_of_strongest": null, "kinetic_energy_and_motion": "O 47%, C 40%; bends C₆H₄O₃N groups"}, {"frequency_cm-1": 324, "symmetry": "B2", "area_percent_of_strongest": null, "kinetic_energy_and_motion": "O 55%, Na 30%; shifts H₂O groups"}, {"frequency_cm-1": 363, "symmetry": "B1", "area_percent_of_strongest": null, "kinetic_energy_and_motion": "O 58%, Na 19%, C 17%"}, {"frequency_cm-1": 401, "symmetry": "A1", "area_percent_of_strongest": null, "kinetic_energy_and_motion": "O 60%, C 25%; bends C₆H₄O₃N groups"}, {"frequency_cm-1": 403, "symmetry": "B2", "area_percent_of_strongest": null, "kinetic_energy_and_motion": "O 60%, C 25%; bends C₆H₄O₃N groups"}, {"frequency_cm-1": 415, "symmetry": "B1", "area_percent_of_strongest": null, "kinetic_energy_and_motion": "C 73%, H 27%; bends C₆H₄O₃N groups"}, {"frequency_cm-1": 415, "symmetry": "A2", "area_percent_of_strongest": null, "kinetic_energy_and_motion": "C 73%, H 27%; bends C₆H₄O₃N groups"}, {"frequency_cm-1": 469, "symmetry": "B2", "area_percent_of_strongest": null, "kinetic_energy_and_motion": "O 51%, C 33%; bends C₆H₄O₃N groups"}, {"frequency_cm-1": 471, "symmetry": "A1", "area_percent_of_strongest": null, "kinetic_energy_and_motion": "O 53%, C 35%; bends C₆H₄O₃N groups"}, {"frequency_cm-1": 498, "symmetry": "B1", "area_percent_of_strongest": null, "kinetic_energy_and_motion": "C 55%, H 35%; bends C₆H₄O₃N groups"}, {"frequency_cm-1": 507, "symmetry": "A2", "area_percent_of_strongest": null, "kinetic_energy_and_motion": "C 58%, H 34%; bends C₆H₄O₃N groups"}, {"frequency_cm-1": 562, "symmetry": "B2", "area_percent_of_strongest": null, "kinetic_energy_and_motion": "O 49%, C 32%; bends C₆H₄O₃N groups"}, {"frequency_cm-1": 564, "symmetry": "A1", "area_percent_of_strongest": null, "kinetic_energy_and_motion": "O 49%, C 32%; bends C₆H₄O₃N groups"}, {"frequency_cm-1": 588, "symmetry": "B1", "area_percent_of_strongest": null, "kinetic_energy_and_motion": "H 98%; turns H₂O groups"}, {"frequency_cm-1": 604, "symmetry": "A2", "area_percent_of_strongest": null, "kinetic_energy_and_motion": "H 98%; turns H₂O groups"}, {"frequency_cm-1": 630, "symmetry": "B1", "area_percent_of_strongest": null, "kinetic_energy_and_motion": "H 94%; turns H₂O groups"}, {"frequency_cm-1": 638, "symmetry": "B2", "area_percent_of_strongest": null, "kinetic_energy_and_motion": "C 82%; bends C₆H₄O₃N groups"}, {"frequency_cm-1": 639, "symmetry": "A1", "area_percent_of_strongest": null, "kinetic_energy_and_motion": "C 84%; bends C₆H₄O₃N groups"}, {"frequency_cm-1": 654, "symmetry": "A1", "area_percent_of_strongest": null, "kinetic_energy_and_motion": "C 50%, O 41%; bends C₆H₄O₃N groups"}, {"frequency_cm-1": 657, "symmetry": "B2", "area_percent_of_strongest": null, "kinetic_energy_and_motion": "C 52%, O 41%; bends C₆H₄O₃N groups"}, {"frequency_cm-1": 660, "symmetry": "A2", "area_percent_of_strongest": null, "kinetic_energy_and_motion": "H 96%; turns H₂O groups"}, {"frequency_cm-1": 675, "symmetry": "A1", "area_percent_of_strongest": null, "kinetic_energy_and_motion": "H 97%; turns H₂O groups"}, {"frequency_cm-1": 678, "symmetry": "B2", "area_percent_of_strongest": null, "kinetic_energy_and_motion": "H 82%; turns H₂O groups"}, {"frequency_cm-1": 709, "symmetry": "A1", "area_percent_of_strongest": null, "kinetic_energy_and_motion": "H 88%; turns H₂O groups"}, {"frequency_cm-1": 714, "symmetry": "A2", "area_percent_of_strongest": null, "kinetic_energy_and_motion": "C 39%, N 30%, H 24%; bends C₆H₄O₃N groups"}, {"frequency_cm-1": 717, "symmetry": "B1", "area_percent_of_strongest": null, "kinetic_energy_and_motion": "C 37%, N 32%, H 24%; bends C₆H₄O₃N groups"}, {"frequency_cm-1": 745, "symmetry": "B2", "area_percent_of_strongest": null, "kinetic_energy_and_motion": "H 94%; turns H₂O groups"}, {"frequency_cm-1": 756, "symmetry": "B1", "area_percent_of_strongest": null, "kinetic_energy_and_motion": "H 91%; turns H₂O groups"}, {"frequency_cm-1": 768, "symmetry": "A2", "area_percent_of_strongest": null, "kinetic_energy_and_motion": "H 77%; turns H₂O groups"}, {"frequency_cm-1": 769, "symmetry": "B1", "area_percent_of_strongest": null, "kinetic_energy_and_motion": "C 43%, N 36%; bends C₆H₄O₃N groups"}, {"frequency_cm-1": 778, "symmetry": "A2", "area_percent_of_strongest": null, "kinetic_energy_and_motion": "N 36%, C 32%, H 24%; bends C₆H₄O₃N groups"}, {"frequency_cm-1": 785, "symmetry": "B1", "area_percent_of_strongest": null, "kinetic_energy_and_motion": "H 76%, C 23%; bends C₆H₄O₃N groups"}, {"frequency_cm-1": 794, "symmetry": "A2", "area_percent_of_strongest": null, "kinetic_energy_and_motion": "H 77%, C 22%; bends C₆H₄O₃N groups"}, {"frequency_cm-1": 794, "symmetry": "A1", "area_percent_of_strongest": null, "kinetic_energy_and_motion": "H 83%; turns H₂O groups"}, {"frequency_cm-1": 827, "symmetry": "B2", "area_percent_of_strongest": null, "kinetic_energy_and_motion": "O 47%, C 29%, H 17%; bends C₆H₄O₃N groups"}, {"frequency_cm-1": 835, "symmetry": "A1", "area_percent_of_strongest": null, "kinetic_energy_and_motion": "O 52%, C 21%, H 16%; bends C₆H₄O₃N groups"}, {"frequency_cm-1": 858, "symmetry": "B2", "area_percent_of_strongest": null, "kinetic_energy_and_motion": "H 38%, O 28%, C 27%"}, {"frequency_cm-1": 869, "symmetry": "B1", "area_percent_of_strongest": null, "kinetic_energy_and_motion": "C 52%, H 43%; bends C₆H₄O₃N groups"}, {"frequency_cm-1": 873, "symmetry": "A1", "area_percent_of_strongest": null, "kinetic_energy_and_motion": "C 57%, O 29%; stretches C–C symmetrically"}, {"frequency_cm-1": 875, "symmetry": "A2", "area_percent_of_strongest": null, "kinetic_energy_and_motion": "C 51%, H 45%; bends C₆H₄O₃N groups"}, {"frequency_cm-1": 882, "symmetry": "B2", "area_percent_of_strongest": null, "kinetic_energy_and_motion": "H 54%, C 31%"}, {"frequency_cm-1": 971, "symmetry": "B1", "area_percent_of_strongest": null, "kinetic_energy_and_motion": "H 73%, C 27%; bends C₆H₄O₃N groups"}, {"frequency_cm-1": 973, "symmetry": "A2", "area_percent_of_strongest": null, "kinetic_energy_and_motion": "H 73%, C 27%; bends C₆H₄O₃N groups"}, {"frequency_cm-1": 978, "symmetry": "A2", "area_percent_of_strongest": null, "kinetic_energy_and_motion": "H 76%, C 24%; bends C₆H₄O₃N groups"}, {"frequency_cm-1": 982, "symmetry": "B1", "area_percent_of_strongest": null, "kinetic_energy_and_motion": "H 76%, C 24%; bends C₆H₄O₃N groups"}, {"frequency_cm-1": 1012, "symmetry": "B2", "area_percent_of_strongest": null, "kinetic_energy_and_motion": "C 67%, H 33%; bends C₆H₄O₃N groups"}, {"frequency_cm-1": 1012, "symmetry": "A1", "area_percent_of_strongest": null, "kinetic_energy_and_motion": "C 67%, H 32%; bends C₆H₄O₃N groups"}, {"frequency_cm-1": 1118, "symmetry": "B2", "area_percent_of_strongest": null, "kinetic_energy_and_motion": "H 80%, C 20%; bends C₆H₄O₃N groups"}, {"frequency_cm-1": 1118, "symmetry": "A1", "area_percent_of_strongest": null, "kinetic_energy_and_motion": "H 80%, C 20%; bends C₆H₄O₃N groups"}, {"frequency_cm-1": 1137, "symmetry": "A1", "area_percent_of_strongest": null, "kinetic_energy_and_motion": "C 45%, H 45%"}, {"frequency_cm-1": 1140, "symmetry": "B2", "area_percent_of_strongest": null, "kinetic_energy_and_motion": "C 46%, H 41%"}, {"frequency_cm-1": 1194, "symmetry": "A1", "area_percent_of_strongest": null, "kinetic_energy_and_motion": "H 53%, C 31%; bends C₆H₄O₃N groups"}, {"frequency_cm-1": 1198, "symmetry": "B2", "area_percent_of_strongest": null, "kinetic_energy_and_motion": "H 60%, C 29%; bends C₆H₄O₃N groups"}, {"frequency_cm-1": 1305, "symmetry": "A1", "area_percent_of_strongest": null, "kinetic_energy_and_motion": "N 45%, C 22%, O 22%"}, {"frequency_cm-1": 1309, "symmetry": "A1", "area_percent_of_strongest": null, "kinetic_energy_and_motion": "H 65%, C 32%; bends C₆H₄O₃N groups"}, {"frequency_cm-1": 1309, "symmetry": "B2", "area_percent_of_strongest": null, "kinetic_energy_and_motion": "H 66%, C 33%; bends C₆H₄O₃N groups"}, {"frequency_cm-1": 1327, "symmetry": "B2", "area_percent_of_strongest": null, "kinetic_energy_and_motion": "N 38%, C 32%, O 23%"}, {"frequency_cm-1": 1357, "symmetry": "B2", "area_percent_of_strongest": null, "kinetic_energy_and_motion": "C 78%, H 17%; stretches C–C antisymmetrically"}, {"frequency_cm-1": 1361, "symmetry": "A1", "area_percent_of_strongest": null, "kinetic_energy_and_motion": "C 80%; stretches C–C antisymmetrically"}, {"frequency_cm-1": 1370, "symmetry": "B2", "area_percent_of_strongest": null, "kinetic_energy_and_motion": "C 35%, O 27%, N 20%"}, {"frequency_cm-1": 1385, "symmetry": "A1", "area_percent_of_strongest": null, "kinetic_energy_and_motion": "C 43%, H 24%, O 24%"}, {"frequency_cm-1": 1457, "symmetry": "B2", "area_percent_of_strongest": null, "kinetic_energy_and_motion": "N 42%, C 31%, O 21%; stretches N–O antisymmetrically"}, {"frequency_cm-1": 1459, "symmetry": "A1", "area_percent_of_strongest": null, "kinetic_energy_and_motion": "N 51%, O 25%, C 20%; stretches N–O antisymmetrically"}, {"frequency_cm-1": 1488, "symmetry": "A1", "area_percent_of_strongest": null, "kinetic_energy_and_motion": "C 77%; stretches C–C"}, {"frequency_cm-1": 1492, "symmetry": "B2", "area_percent_of_strongest": null, "kinetic_energy_and_motion": "C 65%, N 18%; stretches C–C"}, {"frequency_cm-1": 1512, "symmetry": "B2", "area_percent_of_strongest": null, "kinetic_energy_and_motion": "C 65%, H 28%"}, {"frequency_cm-1": 1527, "symmetry": "A1", "area_percent_of_strongest": null, "kinetic_energy_and_motion": "C 67%, H 23%"}, {"frequency_cm-1": 1581, "symmetry": "B2", "area_percent_of_strongest": null, "kinetic_energy_and_motion": "C 87%; stretches C–C"}, {"frequency_cm-1": 1582, "symmetry": "A1", "area_percent_of_strongest": null, "kinetic_energy_and_motion": "C 87%; stretches C–C"}, {"frequency_cm-1": 1627, "symmetry": "B2", "area_percent_of_strongest": null, "kinetic_energy_and_motion": "C 88%; stretches C–C"}, {"frequency_cm-1": 1632, "symmetry": "A1", "area_percent_of_strongest": null, "kinetic_energy_and_motion": "C 86%; stretches C–C"}, {"frequency_cm-1": 1632, "symmetry": "A2", "area_percent_of_strongest": null, "kinetic_energy_and_motion": "H 93%; bends H₂O groups"}, {"frequency_cm-1": 1660, "symmetry": "B1", "area_percent_of_strongest": null, "kinetic_energy_and_motion": "H 94%; bends H₂O groups"}, {"frequency_cm-1": 1717, "symmetry": "B2", "area_percent_of_strongest": null, "kinetic_energy_and_motion": "H 94%; bends H₂O groups"}, {"frequency_cm-1": 1749, "symmetry": "A1", "area_percent_of_strongest": null, "kinetic_energy_and_motion": "H 94%; bends H₂O groups"}, {"frequency_cm-1": 3155, "symmetry": "A1", "area_percent_of_strongest": null, "kinetic_energy_and_motion": "H 92%; stretches C–H"}, {"frequency_cm-1": 3155, "symmetry": "B2", "area_percent_of_strongest": null, "kinetic_energy_and_motion": "H 92%; stretches C–H"}, {"frequency_cm-1": 3168, "symmetry": "A1", "area_percent_of_strongest": null, "kinetic_energy_and_motion": "H 92%; stretches C–H"}, {"frequency_cm-1": 3169, "symmetry": "B2", "area_percent_of_strongest": null, "kinetic_energy_and_motion": "H 92%; stretches C–H"}, {"frequency_cm-1": 3190, "symmetry": "B2", "area_percent_of_strongest": null, "kinetic_energy_and_motion": "H 91%; stretches C–H"}, {"frequency_cm-1": 3190, "symmetry": "A1", "area_percent_of_strongest": null, "kinetic_energy_and_motion": "H 91%; stretches C–H"}, {"frequency_cm-1": 3210, "symmetry": "B2", "area_percent_of_strongest": null, "kinetic_energy_and_motion": "H 92%; stretches C–H"}, {"frequency_cm-1": 3211, "symmetry": "A1", "area_percent_of_strongest": null, "kinetic_energy_and_motion": "H 92%; stretches C–H"}, {"frequency_cm-1": 3408, "symmetry": "A2", "area_percent_of_strongest": null, "kinetic_energy_and_motion": "H 96%; stretches O–H symmetrically"}, {"frequency_cm-1": 3419, "symmetry": "B1", "area_percent_of_strongest": null, "kinetic_energy_and_motion": "H 93%; stretches O–H"}, {"frequency_cm-1": 3422, "symmetry": "A2", "area_percent_of_strongest": null, "kinetic_energy_and_motion": "H 92%; stretches O–H antisymmetrically"}, {"frequency_cm-1": 3424, "symmetry": "B2", "area_percent_of_strongest": null, "kinetic_energy_and_motion": "H 96%; stretches O–H symmetrically"}, {"frequency_cm-1": 3426, "symmetry": "B1", "area_percent_of_strongest": null, "kinetic_energy_and_motion": "H 95%; stretches O–H"}, {"frequency_cm-1": 3433, "symmetry": "A1", "area_percent_of_strongest": null, "kinetic_energy_and_motion": "H 92%; stretches O–H antisymmetrically"}, {"frequency_cm-1": 3492, "symmetry": "A1", "area_percent_of_strongest": null, "kinetic_energy_and_motion": "H 96%; stretches O–H symmetrically"}, {"frequency_cm-1": 3524, "symmetry": "B2", "area_percent_of_strongest": null, "kinetic_energy_and_motion": "H 92%; stretches O–H antisymmetrically"}], "optical_modes_by_where_symmetry_allows_them": {"Raman": "24A2", "Raman and infrared": "38A1 + 23B1 + 38B2"}, "mean_electronic_permittivity": 2.61}, "ground_state": {"method": "r²SCAN+rVV10", "program": "dft", "energy_above_hull_meV_per_atom": 293, "magnetic_order": "none"}, "notes_on_the_results": {"notes": ["Its lines under 50 cm⁻¹ aren't counted among the strongest, in the shares or in the efficiencies. They lie close to the laser's own line, and their areas go nearly as the inverse square of an unsure frequency. As calculated, and in percent of the strongest line above 50 cm⁻¹, the area is 19 at 46 cm⁻¹.", "By the unsettled areas, the line of largest area above 50 cm⁻¹, at 73 cm⁻¹ and of symmetry A2, has an efficiency of 207 × 10⁻⁹ per cm and steradian, and 20% of the area of all the transverse lines above 50 cm⁻¹. Together, they have 1025 × 10⁻⁹ per cm and steradian.", "The line at 1305 cm⁻¹ is 65% as strong as the strongest, so the calculation's error could make them change places.", "No strongest line or area counts as a value, since the lowest mode, which came out slightly imaginary, may really be among the lines.", "For the three strongest lines above 50 cm⁻¹ by the unsettled areas, the sites with at least 15% of the kinetic energy are: O1 (43%), O2 (23%) and N (17%) in the A2 line at 73 cm⁻¹; N (45%) in the A1 line at 1305 cm⁻¹; H5 (53%) and H6 (43%) in the A1 line at 3492 cm⁻¹. An element's sites are numbered in the structure's order.", "With a least direct gap of only 2.15 eV in r²SCAN+rVV10, the Raman strengths are rough, and in our test a gap of 1.2 eV gave ZnO the wrong strongest line. They grow fast as a gap narrows, so any error in the gap shows in them, and a laser of 2.33 eV that is near the real gap, or above it, gives other strengths, by resonance.", "The lowest frequency is too near zero to tell whether the crystal would distort, since for such a vibration a real one under 60 cm⁻¹ can't be told from an imaginary one.", "Polar modes are given at their transverse frequencies, with only the Raman area that is scattered within about 15 cm⁻¹ of those. Their longitudinal and oblique waves scatter at other frequencies, up to 3579 cm⁻¹, and are left out of the lines, the total and the shares.", "Its harmonic spectrum, by frozen waves, has a mode of 52i cm⁻¹ at the zone-boundary point q = (0, 0, 1) ≡ (0, 1, 0), so the crystal may distort at 0 K, and all of this is for the undistorted structure."]}, "run_times": {"this_property": ["r²SCAN+rVV10 finite-difference Γ-point phonons with their ground state (42 atoms, 36 k-points): 13 min on 16 vCPUs (Intel Xeon).", "r²SCAN DFPT permittivity and Born charges with their ground state (42 atoms, 36 k-points, further k-points of its own for the field's response): 31 s on 16 vCPUs (Intel Xeon).", "r²SCAN DFPT Raman tensors and χ⁽²⁾ with their ground state (42 atoms, 4×4×4 k-mesh, further k-points of its own for the field's response): 4.3 min on 16 vCPUs (Intel Xeon).", "Together these used 4.7 vCPU-hours."]}}